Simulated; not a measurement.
{"subject": "A step of wet etching: the Si–O bond of Si(C₆H₅)(OH)₂–OSiH₃, attacked in water by water, with 3 further water molecules", "context": "The cluster is a free molecule that stands for one site of a low-k film or a silane's monolayer, with no lattice to hold it. The etchant is met in rinses and every aqueous bath. Clusters and etchants are crossed systematically, so this needn't be a workable etch, and one step's rate isn't a film's etch rate.", "cluster_smiles": "O[Si:1](O)(c1ccccc1)[O:2][SiH3]", "etchant_smiles": "[OH2:3]", "numbered_atoms": "1 is the centre, 2 leaves it, and 3 or an atom like it attacks. Protons on N, O, S and halogens are free to move, so the names are of the starting forms.", "total_charge": 0, "method": {"search": "A learned potential (OrbMol-v2), with a correction for the solvent that we fitted to DFT, searched at random for the complexes, intermediates and saddles, with protons passing directly or by way of the other molecules. It kept only paths on which the named etchant breaks the named bond, though a water may bind the centre too, and which leave the cluster's other bonds whole. So an attack by another of the molecules, on another bond or on a capping group may be faster. Most of that search ran on a quicker network that we taught to copy the potential, which then refined the lowest. All structures are closed shells, so no path by way of radicals, or of the solid's own electrons and holes, was searched.", "structures_and_vibrations": "B3LYP-D4 in PySCF, in a C-PCM continuum of water with SMD's radii (but at least 2 Å for metals), then converged the lowest candidates, followed each saddle downhill to both its ends by relaxations in short steps, and gave the vibrations, by differences of its forces. Its basis is def2-SVP on H to F, and def2-TZVP on heavier atoms without the main groups' f functions, with diffuse functions on N, chalcogens and halogens. Every structure, vibration and energy here is from DFT or beyond. ", "energies": "Final energies are single points by PySCF, in the def2-TZVPD basis with density fitting, in SMD's continuum of water at 25 °C, with SMD18's radii for Br and I and at least 2 Å for each metal. Elements past Kr have def2's scalar-relativistic core potentials, and there is no other relativity, no spin–orbit coupling and no counterpoise correction. The second continuum is C-PCM, with 1.2 times the van der Waals radii (1.32 Å for H, and at least 2.4 Å for metals) and no surface tensions. The values in a vacuum are on the same structures. There most ions with two or more negative charges don't bind their last electrons, which only the basis holds in. CCSD(T) is a composite estimate of its basis limit in a vacuum, with ωB97M-V's solvation energy added: Hartree–Fock in quadruple zeta, MP2's correlation extrapolated from triple and quadruple zeta (both by PySCF), and Psi4's DLPNO-CCSD(T) less its local MP2 in triple zeta, with its normal cut-offs, but for a tight one on pairs and looser ones on triples. The bases are jun-cc-pV(n+d)Z for H, B to F and Al to Cl, cc-pwCVnZ for the d block, and aug-cc-pwCVnZ less its highest diffuse shell for the heavier p block, with core potentials from Cu on. The d block's outer cores and the heavier p block's d shells are correlated, and other cores are frozen. On 14 small reactions of ours, the local approximation was 0.014 eV (0.6% of their mean size) from canonical CCSD(T) on average, and at most 0.04 eV (3%), and bound every complex a little too weakly.", "charges_and_bond_orders": "Charges, Wiberg's bond orders (both in intrinsic atomic orbitals) and frontier levels are ωB97M-V's in SMD. Atoms are numbered by their lines in that point's own structure, and angles are in degrees.", "free_energies": "A free energy adds to each method's energy the zero-point and thermal terms of a rigid rotor and harmonic oscillator, with Grimme's free-rotor entropy for soft modes, at 1 mol/L. Each state is the lowest arrangement that was found for it, with no symmetry number or entropy of conformers, so values are for one bond. Changes of conformer and of hydrogen bonds, the moves of protons away from an intermediate's centre or within the reactants' and products' complexes, and a metal's uptake of water are all taken to be fast.", "barriers_and_rates": "The barrier is the largest rise in free energy along the path, from the separate reactants, their complex, or any intermediate that is reached before that rise's top. B3LYP-D4, with estimated thermal terms, judges which minima off the path are so reached. But where such a minimum seemed deep enough to raise the barrier, and its way in lay within about 30 kJ/mol of that top, ωB97M-V at 25 °C settles it for all methods. Every method's barrier is along the path that is lowest by ωB97M-V, which needn't be its own lowest. Rates are Eyring's, with no tunnelling or recrossing. The continuum is that of pure water at 25 °C at every temperature, which is a rough stand-in for a hot or concentrated bath, and its own entropy is counted in the energy. Bringing molecules together costs a gas's entropy here, so a barrier from the separate reactants probably grows too fast with temperature, by roughly 15 kJ/mol in 100 K, and these rates give no reliable activation energy."}, "known_errors": "These calculations missed their check against measurements, in every method. On 31 measured rates of molecules in water, ωB97M-V's barriers are 13 kJ/mol (17%) off on average, which is over a hundredfold in rate. It orders 49 of 53 clearly different pairs of molecules' rates rightly, but its differences are about as far off as the measured ones are large. Against 19 etch rates of Si, Ge and their compounds, each taken as one site's barrier, it's 27 kJ/mol (30%) off, and orders only 16 of 21 clear pairs rightly, so it doesn't predict selectivities. Its 22 activation energies are 30 kJ/mol (51%) too low on average. No molecule tested an oxidation, fluoride's attack on Si, or any bond of Si or Ge but Si–O, and nothing tested HfO₂, ZrO₂, a low-k film or any III–V compound but AlN. For Si–O bonds, ωB97M-V's barriers are 13 kJ/mol (19%) too high on average for four methylsiloxanes with H₃O⁺ and OH⁻, but 30 (30%) too low against six etch rates of silica. In our own tests, three new searches in place of the one, with an earlier and less thorough way of following them up, moved 102 barriers by 4 kJ/mol (6%) on average, 13 of them by over 10, and by at most 26. Converging and vibrating the structures again in a triple-zeta basis on every atom moved 21 smaller cases' barriers by 1.2 kJ/mol (1.4%) on average, and by at most 4. The forces leave out the grid's response. Adding it, on a finer grid, moved 34 structures' free energies by 0.3 kJ/mol on average (0.4% of a typical barrier), and by at most 3.", "separate_reactants": {"about": "The zero of every level is the cluster alone at 1 mol/L, and the etchant together with its waters at 13.8 mol/L, which is pure water's 55.3 shared among such clusters, each in the continuum.", "cluster": {"centre": "Si2", "centre's_charge": 1.84, "centre's_neighbours": [{"atoms": "Si2–O4", "group": "O(Si), which leaves", "length_ang": 1.632, "bond_order": 0.72, "charge": -1.02, "hydrogen_bonds_accepted": 0}, {"atoms": "Si2–O1", "group": "OH", "length_ang": 1.642, "bond_order": 0.77, "charge": -0.91, "hydrogen_bonds_accepted": 0, "angle_from_the_leaving_atom": 111}, {"atoms": "Si2–O3", "group": "OH", "length_ang": 1.648, "bond_order": 0.75, "charge": -0.91, "hydrogen_bonds_accepted": 0, "angle_from_the_leaving_atom": 103}, {"atoms": "Si2–C6", "group": "C(C)(C)", "length_ang": 1.848, "bond_order": 0.75, "charge": -0.46, "angle_from_the_leaving_atom": 111}], "highest_filled_eV": -9.468, "lowest_empty_eV": 0.739}, "etchant_with_its_waters": {"molecules": "4 H₂O", "highest_filled_eV": -11.552}}, "mechanism": "associative: the centre takes a new group, and the bond breaks afterwards", "lowest_path_found": [{"point": "the reactants' complex", "molecules": "Si₂C₆H₁₀O₃ + 4 H₂O", "free_energy_at_25_C_kJ_per_mol": {"ωB97M-V": 5.7, "PBE0-D3(BJ)": 1.9, "r²SCAN-D4": 0.8, "LC-ωPBE-D3(BJ)": 7.4, "ωB97M-V in C-PCM": 9.1}, "energy_without_thermal_terms_by_ωB97M-V_kJ_per_mol": -50.2, "centre": "Si2", "centre's_charge": 1.84, "centre's_neighbours": [{"atoms": "Si2–O10", "group": "O(Si), which leaves", "length_ang": 1.634, "bond_order": 0.73, "charge": -1.01, "hydrogen_bonds_accepted": 0}, {"atoms": "Si2–O1", "group": "OH", "length_ang": 1.642, "bond_order": 0.76, "charge": -0.93, "hydrogen_bonds_accepted": 0, "angle_from_the_leaving_atom": 106}, {"atoms": "Si2–O3", "group": "OH", "length_ang": 1.639, "bond_order": 0.77, "charge": -0.93, "hydrogen_bonds_accepted": 0, "angle_from_the_leaving_atom": 106}, {"atoms": "Si2–C4", "group": "C(C)(C)", "length_ang": 1.858, "bond_order": 0.72, "charge": -0.46, "angle_from_the_leaving_atom": 111}]}, {"point": "saddle 1", "what": "Between the two ends of its descents, Si2–O15 forms.", "unstable_mode_per_cm": "80i", "that_mode_mostly_changes": ["Si2–O15"], "free_energy_at_25_C_kJ_per_mol": {"ωB97M-V": 48.7, "PBE0-D3(BJ)": 53.8, "r²SCAN-D4": 49.5, "LC-ωPBE-D3(BJ)": 50.8, "ωB97M-V in C-PCM": 53.4}, "energy_without_thermal_terms_by_ωB97M-V_kJ_per_mol": -4.0, "centre": "Si2", "centre's_charge": 1.79, "centre's_neighbours": [{"atoms": "Si2–O10", "group": "O(Si), which leaves", "length_ang": 1.696, "bond_order": 0.64, "charge": -1.03, "hydrogen_bonds_accepted": 0}, {"atoms": "Si2–O1", "group": "OH", "length_ang": 1.66, "bond_order": 0.74, "charge": -0.9, "hydrogen_bonds_accepted": 0, "angle_from_the_leaving_atom": 99}, {"atoms": "Si2–O3", "group": "OH", "length_ang": 1.673, "bond_order": 0.7, "charge": -0.87, "hydrogen_bonds_accepted": 1, "angle_from_the_leaving_atom": 98}, {"atoms": "Si2–C4", "group": "C(C)(C)", "length_ang": 1.858, "bond_order": 0.73, "charge": -0.43, "angle_from_the_leaving_atom": 101}, {"atoms": "Si2–O15", "group": "OH₂", "length_ang": 2.245, "bond_order": 0.23, "charge": -0.75, "hydrogen_bonds_accepted": 0, "angle_from_the_leaving_atom": 176}], "other_imaginary_modes_counted_as_real_per_cm": ["84i"]}, {"point": "intermediate 1", "what": "an adduct", "molecules": "Si₂C₆H₁₂O₄ + 3 H₂O", "free_energy_at_25_C_kJ_per_mol": {"ωB97M-V": 48.1, "PBE0-D3(BJ)": 51.0, "r²SCAN-D4": 47.2, "LC-ωPBE-D3(BJ)": 48.0, "ωB97M-V in C-PCM": 52.5}, "energy_without_thermal_terms_by_ωB97M-V_kJ_per_mol": -5.5, "centre": "Si2", "centre's_charge": 1.78, "centre's_neighbours": [{"atoms": "Si2–O10", "group": "O(Si), which leaves", "length_ang": 1.724, "bond_order": 0.6, "charge": -1.03, "hydrogen_bonds_accepted": 0}, {"atoms": "Si2–O1", "group": "OH₂", "length_ang": 2.037, "bond_order": 0.32, "charge": -0.72, "hydrogen_bonds_accepted": 0, "angle_from_the_leaving_atom": 176}, {"atoms": "Si2–O3", "group": "OH", "length_ang": 1.669, "bond_order": 0.73, "charge": -0.91, "hydrogen_bonds_accepted": 0, "angle_from_the_leaving_atom": 96}, {"atoms": "Si2–C4", "group": "C(C)(C)", "length_ang": 1.867, "bond_order": 0.72, "charge": -0.43, "angle_from_the_leaving_atom": 98}, {"atoms": "Si2–O15", "group": "OH", "length_ang": 1.684, "bond_order": 0.69, "charge": -0.87, "hydrogen_bonds_accepted": 1, "angle_from_the_leaving_atom": 95}]}, {"point": "saddle 2", "what": "Between the two ends of its descents, H33 moves from O15 to O13.", "unstable_mode_per_cm": "475i", "that_mode_mostly_changes": ["O15–H33", "O13–H33"], "free_energy_at_25_C_kJ_per_mol": {"ωB97M-V": 87.4, "PBE0-D3(BJ)": 82.0, "r²SCAN-D4": 74.7, "LC-ωPBE-D3(BJ)": 82.3, "ωB97M-V in C-PCM": 94.6}, "energy_without_thermal_terms_by_ωB97M-V_kJ_per_mol": 34.7, "centre": "Si2", "centre's_charge": 1.78, "centre's_neighbours": [{"atoms": "Si2–O10", "group": "O(Si), which leaves", "length_ang": 1.782, "bond_order": 0.54, "charge": -1.04, "hydrogen_bonds_accepted": 0}, {"atoms": "Si2–O1", "group": "OH", "length_ang": 1.764, "bond_order": 0.56, "charge": -0.9, "hydrogen_bonds_accepted": 1, "angle_from_the_leaving_atom": 173}, {"atoms": "Si2–O3", "group": "OH", "length_ang": 1.687, "bond_order": 0.72, "charge": -0.91, "hydrogen_bonds_accepted": 0, "angle_from_the_leaving_atom": 91}, {"atoms": "Si2–C4", "group": "C(C)(C)", "length_ang": 1.88, "bond_order": 0.7, "charge": -0.42, "angle_from_the_leaving_atom": 94}, {"atoms": "Si2–O15", "group": "OH", "length_ang": 1.756, "bond_order": 0.55, "charge": -0.76, "hydrogen_bonds_accepted": 1, "angle_from_the_leaving_atom": 86}], "other_changing_bonds": [{"atoms": "O13–H33", "length_ang": 1.194, "bond_order": 0.43}, {"atoms": "O15–H33", "length_ang": 1.218, "bond_order": 0.4}], "other_imaginary_modes_counted_as_real_per_cm": ["25i"]}, {"point": "intermediate 2", "what": "an adduct", "molecules": "Si₂C₆H₁₁O₄⁻ + H₃O⁺ + 2 H₂O", "free_energy_at_25_C_kJ_per_mol": {"ωB97M-V": 86.2, "PBE0-D3(BJ)": 83.2, "r²SCAN-D4": 76.3, "LC-ωPBE-D3(BJ)": 83.7, "ωB97M-V in C-PCM": 96.4}, "energy_without_thermal_terms_by_ωB97M-V_kJ_per_mol": 25.9, "centre": "Si2", "centre's_charge": 1.77, "centre's_neighbours": [{"atoms": "Si2–O10", "group": "O(Si), which leaves", "length_ang": 1.855, "bond_order": 0.44, "charge": -0.97, "hydrogen_bonds_accepted": 1}, {"atoms": "Si2–O1", "group": "OH", "length_ang": 1.703, "bond_order": 0.66, "charge": -0.88, "hydrogen_bonds_accepted": 1, "angle_from_the_leaving_atom": 87}, {"atoms": "Si2–O3", "group": "OH", "length_ang": 1.69, "bond_order": 0.7, "charge": -0.9, "hydrogen_bonds_accepted": 0, "angle_from_the_leaving_atom": 86}, {"atoms": "Si2–C4", "group": "C(C)(C)", "length_ang": 1.883, "bond_order": 0.69, "charge": -0.42, "angle_from_the_leaving_atom": 90}, {"atoms": "Si2–O13", "group": "OH", "length_ang": 1.771, "bond_order": 0.58, "charge": -0.96, "hydrogen_bonds_accepted": 0, "angle_from_the_leaving_atom": 174}]}, {"point": "saddle 3", "what": "Between the two ends of its descents, Si2–O10 breaks and H31 moves from O14 to O10.", "unstable_mode_per_cm": "416i", "that_mode_mostly_changes": ["O10–H31", "O14–H31"], "free_energy_at_25_C_kJ_per_mol": {"ωB97M-V": 80.2, "PBE0-D3(BJ)": 77.5, "r²SCAN-D4": 70.3, "LC-ωPBE-D3(BJ)": 77.7, "ωB97M-V in C-PCM": 87.5}, "energy_without_thermal_terms_by_ωB97M-V_kJ_per_mol": 26.7, "note": "By ωB97M-V, with the thermal terms, it lies under a neighbouring minimum, and so is no barrier from that side.", "centre": "Si2", "centre's_charge": 1.77, "centre's_neighbours": [{"atoms": "Si2–O10", "group": "O(Si), which leaves", "length_ang": 1.901, "bond_order": 0.4, "charge": -0.93, "hydrogen_bonds_accepted": 1}, {"atoms": "Si2–O1", "group": "OH", "length_ang": 1.697, "bond_order": 0.67, "charge": -0.88, "hydrogen_bonds_accepted": 1, "angle_from_the_leaving_atom": 86}, {"atoms": "Si2–O3", "group": "OH", "length_ang": 1.685, "bond_order": 0.7, "charge": -0.89, "hydrogen_bonds_accepted": 0, "angle_from_the_leaving_atom": 84}, {"atoms": "Si2–C4", "group": "C(C)(C)", "length_ang": 1.879, "bond_order": 0.7, "charge": -0.42, "angle_from_the_leaving_atom": 89}, {"atoms": "Si2–O13", "group": "OH", "length_ang": 1.757, "bond_order": 0.59, "charge": -0.96, "hydrogen_bonds_accepted": 0, "angle_from_the_leaving_atom": 174}], "other_changing_bonds": [{"atoms": "O10–H31", "length_ang": 1.265, "bond_order": 0.36}, {"atoms": "O14–H31", "length_ang": 1.155, "bond_order": 0.47}]}, {"point": "the products' complex", "molecules": "SiC₆H₈O₃ + SiH₄O + 3 H₂O", "free_energy_at_25_C_kJ_per_mol": {"ωB97M-V": 23.6, "PBE0-D3(BJ)": 19.9, "r²SCAN-D4": 18.2, "LC-ωPBE-D3(BJ)": 24.4, "ωB97M-V in C-PCM": 27.1}, "energy_without_thermal_terms_by_ωB97M-V_kJ_per_mol": -32.0, "centre": "Si2", "centre's_charge": 1.83, "centre's_neighbours": [{"atoms": "Si2–O10", "group": "OH(Si), which leaves", "length_ang": 3.647, "bond_order": 0, "charge": -0.9, "hydrogen_bonds_accepted": 1}, {"atoms": "Si2–O1", "group": "OH", "length_ang": 1.632, "bond_order": 0.78, "charge": -0.94, "hydrogen_bonds_accepted": 0}, {"atoms": "Si2–O3", "group": "OH", "length_ang": 1.647, "bond_order": 0.75, "charge": -0.91, "hydrogen_bonds_accepted": 0}, {"atoms": "Si2–C4", "group": "C(C)(C)", "length_ang": 1.857, "bond_order": 0.74, "charge": -0.46}, {"atoms": "Si2–O14", "group": "OH", "length_ang": 1.653, "bond_order": 0.73, "charge": -0.9, "hydrogen_bonds_accepted": 1}]}], "barrier": {"at_25_C_kJ_per_mol": {"ωB97M-V": 87.4, "PBE0-D3(BJ)": 83.2, "r²SCAN-D4": 76.3, "LC-ωPBE-D3(BJ)": 83.7, "ωB97M-V in C-PCM": 96.4}, "range_over_the_methods_kJ_per_mol": 20.1, "that_range_as_percent_of_ωB97M-V's_barrier": 23, "by_ωB97M-V_it_runs": "from the separate reactants to saddle 2", "its_parts_by_ωB97M-V_kJ_per_mol": {"energy_in_a_vacuum": 46.5, "the_continuum": -11.8, "zero_point_energy": 1.0, "thermal_enthalpy": -4.4, "minus_T_times_entropy": 56.1}, "the_same_rise_by_the_structures'_B3LYP-D4_kJ_per_mol": 95.4}, "rates": [{"celsius": 25, "barrier_by_ωB97M-V_kJ_per_mol": 87.4, "log10_of_the_rate_per_second_in_pure_water": {"ωB97M-V": -2.5, "PBE0-D3(BJ)": -1.8, "r²SCAN-D4": -0.6, "LC-ωPBE-D3(BJ)": -1.9, "ωB97M-V in C-PCM": -4.1}}, {"celsius": 80, "barrier_by_ωB97M-V_kJ_per_mol": 98.2, "log10_of_the_rate_per_second_in_pure_water": {"ωB97M-V": -1.7, "PBE0-D3(BJ)": -1.0, "r²SCAN-D4": 0.1, "LC-ωPBE-D3(BJ)": -1.0, "ωB97M-V in C-PCM": -2.9}}, {"celsius": 160, "barrier_by_ωB97M-V_kJ_per_mol": 114.0, "log10_of_the_rate_per_second_in_pure_water": {"ωB97M-V": -0.8, "PBE0-D3(BJ)": -0.1, "r²SCAN-D4": 0.7, "LC-ωPBE-D3(BJ)": -0.2, "ωB97M-V in C-PCM": -1.7}}], "another_path": {"mechanism": "associative: the centre takes a new group, and the bond breaks afterwards", "points": ["the reactants' complex", {"point": "saddle 4", "what": "Between the two ends of its descents, Si2–O15 forms, H30 moves from O13 to O14 and H33 moves from O15 to O13.", "unstable_mode_per_cm": "687i", "that_mode_mostly_changes": ["O13–H30", "O14–H30"], "free_energy_at_25_C_kJ_per_mol": {"ωB97M-V": 89.2, "PBE0-D3(BJ)": 81.2, "r²SCAN-D4": 73.5, "LC-ωPBE-D3(BJ)": 82.7, "ωB97M-V in C-PCM": 99.5}, "energy_without_thermal_terms_by_ωB97M-V_kJ_per_mol": 37.6, "centre": "Si2", "centre's_charge": 1.78, "centre's_neighbours": [{"atoms": "Si2–O10", "group": "O(Si), which leaves", "length_ang": 1.789, "bond_order": 0.53, "charge": -1.04, "hydrogen_bonds_accepted": 0}, {"atoms": "Si2–O1", "group": "OH", "length_ang": 1.709, "bond_order": 0.65, "charge": -0.87, "hydrogen_bonds_accepted": 1, "angle_from_the_leaving_atom": 89}, {"atoms": "Si2–O3", "group": "OH", "length_ang": 1.69, "bond_order": 0.71, "charge": -0.92, "hydrogen_bonds_accepted": 0, "angle_from_the_leaving_atom": 90}, {"atoms": "Si2–C4", "group": "C(C)(C)", "length_ang": 1.882, "bond_order": 0.69, "charge": -0.42, "angle_from_the_leaving_atom": 95}, {"atoms": "Si2–O15", "group": "OH", "length_ang": 1.819, "bond_order": 0.49, "charge": -0.86, "hydrogen_bonds_accepted": 1, "angle_from_the_leaving_atom": 172}], "other_changing_bonds": [{"atoms": "O13–H30", "length_ang": 1.216, "bond_order": 0.41}, {"atoms": "O13–H33", "length_ang": 1.056, "bond_order": 0.61}, {"atoms": "O14–H30", "length_ang": 1.205, "bond_order": 0.43}, {"atoms": "O15–H33", "length_ang": 1.454, "bond_order": 0.24}]}, "intermediate 2", "saddle 3", "the products' complex"], "barrier_at_25_C_kJ_per_mol": {"ωB97M-V": 89.2, "PBE0-D3(BJ)": 83.2, "r²SCAN-D4": 76.3, "LC-ωPBE-D3(BJ)": 83.7, "ωB97M-V in C-PCM": 99.5}}, "net_reaction": {"about": "That bond's reaction with the neutral reagent, between separate molecules in the continuum with no explicit water, each at 1 mol/L but for water, which is pure. Against eight measured equilibria, ωB97M-V's net reactions are 28 kJ/mol (109%) too favourable for the four in which HF replaces a borate's OH, and 6 (47%) off on average for the rest.", "smiles": "O + O[Si](O)(O[SiH3])c1ccccc1 >> O[SiH3] + O[Si](O)(O)c1ccccc1", "free_energy_at_25_C_kJ_per_mol": {"ωB97M-V": 5.7, "PBE0-D3(BJ)": 6.5, "r²SCAN-D4": 4.7, "LC-ωPBE-D3(BJ)": 8.6, "CCSD(T)": 7.6, "ωB97M-V in C-PCM": 5.8}, "energy_without_thermal_terms_by_ωB97M-V_kJ_per_mol": 20.5}, "other_saddles_or_held_points": {"about": "These are the structures' own B3LYP-D4 energies, with no thermal terms, above the reactants' complex. None is on the paths above.", "list": [{"between": ["the products' complex", "intermediate 1"], "is_a_saddle": true, "energy_kJ_per_mol": 106.3, "changing_bonds_ang": ["Si–O 1.82", "O–H 1.55", "O–H 1.19", "O–H 1.02", "O–H 1.23", "O–H 1.02", "O–H 1.55"]}]}, "starts_in_the_search": 7070, "series": ["Si(OH)₂R–OSiH₃, in which what changes is the group R on the centre", "Si(C₆H₅)(OH)₂–OSiH₃ with each etchant"], "structures_ang": {"the separate cluster": ["O -2.459 1.404 0.023", "Si -1.330 0.596 0.899", "O -1.122 1.272 2.387", "O -1.828 -0.916 1.258", "Si -1.733 -2.525 0.921", "C 0.217 0.562 -0.112", "C 0.314 1.187 -1.370", "C 1.500 1.130 -2.109", "C 2.609 0.443 -1.602", "C 2.530 -0.185 -0.354", "C 1.345 -0.126 0.383", "H -3.329 1.577 0.413", "H -0.831 2.196 2.429", "H -3.106 -3.080 0.894", "H -1.080 -2.733 -0.394", "H -0.943 -3.199 1.979", "H -0.545 1.724 -1.779", "H 1.559 1.621 -3.084", "H 3.536 0.398 -2.180", "H 3.395 -0.722 0.045", "H 1.301 -0.623 1.356"], "the reactants' complex": ["O -0.440 1.411 -2.165", "Si -0.280 1.738 -0.564", "O 1.232 2.238 -0.181", "C -0.769 0.263 0.454", "C -1.784 -0.611 0.013", "C -2.155 -1.726 0.771", "C -1.516 -1.988 1.989", "C -0.513 -1.127 2.447", "C -0.145 -0.013 1.686", "O -1.265 3.008 -0.269", "Si -2.587 3.558 0.541", "O 3.072 0.338 -0.816", "O 2.646 -1.870 0.685", "O 0.687 -2.671 -1.066", "O 1.363 -0.562 -2.755", "H 0.151 0.698 -2.511", "H 1.969 1.601 -0.366", "H -2.286 -0.424 -0.940", "H -2.941 -2.394 0.410", "H -1.802 -2.861 2.580", "H -0.014 -1.327 3.399", "H 0.645 0.646 2.055", "H -3.743 3.619 -0.384", "H -2.291 4.916 1.054", "H -2.907 2.654 1.672", "H 3.006 -0.443 -0.202", "H 4.015 0.541 -0.903", "H 1.910 -2.218 0.119", "H 2.221 -1.637 1.525", "H 0.856 -1.973 -1.740", "H -0.170 -2.431 -0.677", "H 1.710 -0.714 -3.647", "H 2.125 -0.240 -2.212"], "saddle 1": ["O -2.269 1.411 0.878", "Si -0.865 1.093 0.054", "O 0.472 2.025 0.435", "C -0.520 -0.646 -0.505", "C -1.357 -1.724 -0.166", "C -1.073 -3.020 -0.610", "C 0.058 -3.260 -1.397", "C 0.899 -2.197 -1.747", "C 0.607 -0.902 -1.308", "O -1.248 1.844 -1.418", "Si -1.542 1.474 -2.984", "O 0.377 2.201 3.818", "O 1.815 -1.447 1.878", "O 2.934 0.879 0.963", "O -0.392 0.223 2.068", "H -2.909 1.907 0.344", "H 0.630 2.727 -0.216", "H -2.238 -1.555 0.458", "H -1.736 -3.846 -0.338", "H 0.284 -4.273 -1.739", "H 1.784 -2.378 -2.363", "H 1.276 -0.084 -1.589", "H -0.275 1.286 -3.736", "H -2.292 2.600 -3.594", "H -2.350 0.234 -3.107", "H -0.341 2.501 4.397", "H 0.608 2.984 3.292", "H 2.330 -0.688 1.506", "H 1.625 -2.012 1.113", "H 2.073 1.311 0.754", "H 3.393 0.811 0.113", "H -0.128 0.926 2.709", "H 0.369 -0.406 2.035"], "intermediate 1": ["O 0.577 -1.882 -0.533", "Si 0.716 0.065 -1.117", "O 0.737 -0.644 -2.627", "C -0.895 0.303 -0.203", "C -2.104 -0.235 -0.680", "C -3.305 -0.027 0.006", "C -3.316 0.717 1.192", "C -2.122 1.256 1.683", "C -0.925 1.055 0.986", "O 0.924 1.680 -1.685", "Si 0.145 3.112 -1.703", "O -0.097 -2.138 2.069", "O 2.109 -0.590 2.478", "O 2.836 -3.315 -0.903", "O 2.129 0.059 -0.201", "H 1.407 -2.411 -0.671", "H 0.849 0.012 -3.331", "H -2.112 -0.826 -1.600", "H -4.235 -0.449 -0.383", "H -4.253 0.875 1.732", "H -2.123 1.836 2.609", "H -0.003 1.486 1.385", "H 0.758 3.967 -2.752", "H 0.265 3.819 -0.401", "H -1.301 2.955 -2.010", "H -0.889 -1.590 2.187", "H 0.308 -2.010 0.418", "H 0.654 -1.564 2.365", "H 1.948 0.233 2.964", "H 3.612 -2.770 -0.692", "H 2.955 -3.555 -1.836", "H 2.607 0.899 -0.275", "H 2.146 -0.323 1.528"], "saddle 2": ["O 1.055 -1.565 -1.230", "Si 0.903 0.182 -1.417", "O 0.936 0.001 -3.093", "C -0.676 0.182 -0.395", "C -1.861 -0.413 -0.867", "C -3.023 -0.433 -0.088", "C -3.020 0.134 1.192", "C -1.852 0.730 1.680", "C -0.698 0.759 0.888", "O 0.953 1.956 -1.584", "Si -0.032 3.238 -1.440", "O -0.268 -3.073 0.510", "O 3.038 -1.113 1.293", "O 0.898 -1.798 2.570", "O 2.404 0.344 -0.521", "H 1.717 -1.994 -1.790", "H 0.942 0.855 -3.550", "H -1.880 -0.877 -1.857", "H -3.933 -0.897 -0.478", "H -3.925 0.113 1.805", "H -1.840 1.175 2.679", "H 0.202 1.234 1.289", "H 0.461 4.328 -2.326", "H -0.063 3.772 -0.051", "H -1.435 2.933 -1.835", "H -1.200 -2.821 0.427", "H 0.203 -2.528 -0.184", "H 2.203 -1.357 1.832", "H 3.639 -0.643 1.895", "H 0.395 -2.291 1.864", "H 0.361 -1.010 2.750", "H 2.661 1.266 -0.358", "H 2.732 -0.389 0.394"], "intermediate 2": ["O 0.021 -2.697 0.084", "Si 1.164 -1.440 0.185", "O 2.699 -1.542 -0.515", "C 0.606 0.214 0.892", "C 1.195 1.423 0.476", "C 0.793 2.651 1.013", "C -0.230 2.697 1.969", "C -0.836 1.506 2.390", "C -0.413 0.281 1.862", "O 0.585 -0.918 -1.498", "Si 1.414 -0.974 -2.918", "O -2.607 -2.025 -0.102", "O 1.703 -2.111 1.734", "O -1.765 -0.133 -1.626", "O -2.162 2.268 -0.707", "H 0.078 -3.276 0.859", "H 3.361 -1.933 0.072", "H 1.982 1.410 -0.283", "H 1.272 3.576 0.681", "H -0.551 3.655 2.386", "H -1.638 1.534 3.132", "H -0.890 -0.638 2.212", "H 0.446 -0.584 -3.980", "H 1.917 -2.332 -3.243", "H 2.542 -0.011 -2.972", "H -2.905 -1.734 0.774", "H -1.673 -2.337 0.029", "H -2.236 -0.800 -1.014", "H 2.275 -1.518 2.240", "H -1.933 2.940 -1.368", "H -0.738 -0.418 -1.574", "H -1.886 0.801 -1.248", "H -1.591 2.464 0.058"], "saddle 3": ["O 0.134 -2.652 0.245", "Si 1.221 -1.351 0.326", "O 2.739 -1.405 -0.402", "C 0.588 0.310 0.934", "C 1.141 1.516 0.467", "C 0.689 2.753 0.939", "C -0.348 2.808 1.879", "C -0.919 1.618 2.349", "C -0.446 0.385 1.886", "O 0.612 -0.913 -1.420", "Si 1.478 -0.997 -2.828", "O -2.249 2.193 -0.777", "O 1.783 -1.934 1.886", "O -1.709 -0.258 -1.604", "O -2.535 -2.120 0.045", "H 0.201 -3.207 1.037", "H 3.435 -1.747 0.178", "H 1.940 1.495 -0.279", "H 1.140 3.678 0.569", "H -0.708 3.773 2.246", "H -1.731 1.653 3.080", "H -0.897 -0.533 2.274", "H 2.560 0.014 -2.895", "H 0.509 -0.698 -3.916", "H 2.038 -2.348 -3.069", "H -1.685 2.466 -0.031", "H -2.073 2.845 -1.474", "H -1.882 0.671 -1.265", "H 2.332 -1.303 2.372", "H -1.592 -2.412 0.138", "H -0.591 -0.533 -1.511", "H -2.179 -0.908 -0.997", "H -2.994 -2.858 -0.383"], "the products' complex": ["O -1.668 -1.394 1.244", "Si -0.847 -0.062 1.705", "O -1.471 0.236 3.200", "C -1.058 1.331 0.496", "C -0.173 2.429 0.500", "C -0.312 3.469 -0.423", "C -1.339 3.428 -1.372", "C -2.227 2.348 -1.392", "C -2.088 1.310 -0.465", "O 2.062 -0.383 -0.472", "Si 1.865 0.546 -1.834", "O -0.965 -2.415 -1.139", "O 1.620 -3.015 -0.441", "O 0.770 -0.342 1.904", "O 1.532 -3.004 2.264", "H -1.450 -1.793 0.359", "H 1.625 -3.162 0.542", "H 0.642 2.471 1.228", "H 0.385 4.311 -0.405", "H -1.446 4.239 -2.098", "H -3.030 2.312 -2.134", "H -2.786 0.470 -0.497", "H 2.410 1.884 -1.520", "H 0.442 0.654 -2.229", "H 2.627 -0.056 -2.960", "H -1.476 -3.195 -1.404", "H -0.049 -2.744 -0.977", "H 2.229 -3.663 -0.826", "H 1.966 -1.372 -0.553", "H 1.312 -0.256 1.077", "H -1.131 0.997 3.695", "H 1.231 -2.067 2.280", "H 0.799 -3.511 2.647"], "saddle 4": ["O -0.419 -1.236 2.063", "Si -1.390 -1.052 0.669", "O -2.964 -1.635 0.469", "C -0.642 0.013 -0.689", "C 0.751 0.205 -0.759", "C 1.328 1.010 -1.747", "C 0.518 1.635 -2.702", "C -0.869 1.451 -2.655", "C -1.438 0.655 -1.655", "O -0.727 -2.590 0.041", "Si 0.065 -3.157 -1.256", "O 3.350 1.124 1.578", "O -0.629 2.335 1.954", "O 1.029 0.848 2.877", "O -2.124 0.374 1.527", "H 0.140 -2.022 1.979", "H -2.969 -2.491 0.017", "H 1.404 -0.280 -0.029", "H 2.413 1.149 -1.772", "H 0.964 2.261 -3.479", "H -1.509 1.933 -3.399", "H -2.526 0.534 -1.632", "H -0.119 -4.633 -1.327", "H -0.432 -2.578 -2.535", "H 1.530 -2.896 -1.188", "H 3.195 1.220 0.625", "H 3.936 0.353 1.654", "H -0.327 2.704 1.107", "H 0.575 -0.006 2.608", "H 0.273 1.670 2.423", "H 1.894 0.900 2.379", "H -2.969 0.638 1.136", "H -1.311 1.565 1.720"]}, "run_times": ["search by a learned potential (OrbMol-v2) plus a model of solvation (33 atoms): 818 s on 32 vCPUs (AMD EPYC).", "convergence of saddles, with the descents to their ends, by B3LYP-D4 in C-PCM water, in PySCF, 6 runs (33 atoms): 578 to 2,793 s each on 16 vCPUs (AMD EPYC, Intel Xeon).", "relaxation of the lowest candidates by B3LYP-D4 in C-PCM water, in PySCF, 4 runs (33 atoms): 457 to 947 s each on 16 vCPUs (AMD EPYC, Intel Xeon).", "vibrations by B3LYP-D4 in C-PCM water, in PySCF, 8 runs (33 atoms): 836 to 1,800 s each on 32 vCPUs (AMD EPYC, Intel Xeon).", "def2-TZVPD single points in PySCF, in four functionals in SMD water, and in ωB97M-V also in C-PCM and a vacuum, 9 runs (33 atoms): 783 to 1,396 s each on 8 vCPUs (AMD EPYC, Intel Xeon).", "search by a learned potential (OrbMol-v2) plus a model of solvation, 3 runs (12 to 21 atoms): 216 to 300 s each on 16 vCPUs (AMD EPYC).", "relaxation of the lowest candidates by B3LYP-D4 in C-PCM water, in PySCF (21 atoms): 355 s on 8 vCPUs (AMD EPYC).", "vibrations by B3LYP-D4 in C-PCM water, in PySCF, 2 runs (18 to 21 atoms): 297 to 444 s each on 16 vCPUs (AMD EPYC).", "relaxation of the lowest candidates by B3LYP-D4 in C-PCM water, in PySCF, 4 runs (3 to 18 atoms): 17 to 396 s each on 4 vCPUs (AMD EPYC).", "vibrations by B3LYP-D4 in C-PCM water, in PySCF, 3 runs (3 to 12 atoms): 7 to 235 s each on 4 vCPUs (AMD EPYC, Intel Xeon).", "search by a learned potential (OrbMol-v2) plus a model of solvation, 2 runs (3 to 6 atoms): 10 to 18 s each on 4 vCPUs (AMD EPYC).", "def2-TZVPD single points in PySCF, in four functionals in SMD water, and in ωB97M-V also in C-PCM and a vacuum, 5 runs (3 to 21 atoms): 18 to 479 s each on 4 vCPUs (AMD EPYC)."]}